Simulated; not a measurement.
{"formula": "BaSi2O5", "space_group": "Pnma", "property": "Seebeck coefficient against doping and temperature", "of": {"carriers": "holes"}, "method": {"name": "Boltzmann equation at a constant relaxation time, on r²SCAN's bands with spin–orbit coupling", "program": "The DFT code and BoltzTraP2 26.3.1", "known_error": "In our only tests with gaps over 1 eV in r²SCAN, on three oxides and TiCoSb, whose gaps reach 2.2 eV, it fell short of all 14 measured coefficients, typically by a third. Our checks add no k-points between the lines that a note describes, so a value can occasionally be off by several times what they show, above all where many bands cross near an edge, as in a supercell."}, "notes": ["Each mass is that of one parabolic band with as many holes and the same conductivity or Seebeck coefficient.", "The values without an axis are for grains of all orientations side by side.", "While one sign of carrier conducts, the coefficient depends on how the relaxation time changes with energy, and not on its length. The second set of values has scattering in proportion to the density of states, which in doped crystals missed measurements by more, nearly always falling short, and sometimes had the wrong sign.", "The highest power factor is sought among the dopings of 10¹⁷ to 10²¹ per cm³ that give the coefficient the carriers' own sign, and leave the Fermi level within 0.5 eV of the gap.", "Doping only moves the Fermi level in the static crystal's bands, which is crude at 10²¹ per cm³. Phonon drag and polarons are left out, and whether the crystal can be so doped or so heated isn't calculated.", "The remaining notes are on the crystal's structure and ground state.", "A crystal with this formula and space group has been made, but this one began from another, predicted structure, and needn't have the same arrangement of atoms.", "The gap in r²SCAN is typically 20 to 30% too narrow, by our tests."], "caution": "Some of these results are doubtful; see the notes after them.", "values": {"net_doping_per_cm3": [1e+18, 1e+19, 1e+20, 1e+21], "seebeck_coefficient_microvolt_per_K": {"300 K": [740, 541, 345, 160], "600 K": [824, 626, 428, 232], "900 K": [867, 669, 471, 274]}, "seebeck_coefficient_with_scattering_by_density_of_states_microvolt_per_K": {"300 K": [665, 467, 270, 84], "600 K": [769, 571, 373, 180], "900 K": [828, 629, 431, 236]}, "seebeck_coefficient_by_axis_microvolt_per_K": {"a": {"300 K": [738, 540, 343, 158], "600 K": [831, 632, 435, 240], "900 K": [878, 679, 481, 285]}, "b": {"300 K": [737, 539, 343, 159], "600 K": [818, 619, 421, 225], "900 K": [859, 660, 462, 264]}, "c": {"300 K": [null, null, null, null], "600 K": [null, null, null, null], "900 K": [null, null, null, null]}}, "conductivity_over_relaxation_time_1e18_per_ohm_m_s": {"300 K": [0.0034, 0.034, 0.33, 2.7], "600 K": [null, null, null, null], "900 K": [null, null, null, null]}, "conductivity_over_relaxation_time_by_axis_1e18_per_ohm_m_s": {"a": {"300 K": [0.0027, 0.027, 0.26, 2.1], "600 K": [0.0013, 0.013, 0.13, 1.2], "900 K": [0.00095, 0.0095, 0.094, 0.9]}, "b": {"300 K": [0.003, 0.03, 0.29, 2.3], "600 K": [0.0014, 0.014, 0.14, 1.3], "900 K": [0.00093, 0.0093, 0.092, 0.87]}, "c": {"300 K": [null, null, null, null], "600 K": [null, null, null, null], "900 K": [null, null, null, null]}}, "fermi_level_below_the_valence_band_top_eV": {"300 K": [-0.17, -0.11, -0.05, 0.02], "600 K": [-0.4, -0.29, -0.17, -0.04], "900 K": [-0.66, -0.48, -0.3, -0.12]}, "conductivity_mass_in_electron_masses": {"300 K": [8.2, 8.2, 8.5, 11], "600 K": [null, null, null, null], "900 K": [null, null, null, null]}, "seebeck_mass_in_electron_masses": {"300 K": [6.7, 6.7, 6.7, 6.7], "600 K": [6.5, 6.5, 6.5, 6.3], "900 K": [6.0, 6.0, 6.0, 5.9]}, "highest_power_factor_over_relaxation_time_1e10_W_per_m_K2_s": {"300 K": 7.0, "600 K": null, "900 K": null}, "doping_at_that_power_factor_per_cm3": {"300 K": 7e+20, "600 K": null, "900 K": null}, "seebeck_coefficient_at_that_power_factor_microvolt_per_K": {"300 K": 183, "600 K": null, "900 K": null}, "gap_of_these_bands_eV": 5.53}, "structure": {"cell": {"a": 5.115, "b": 7.469, "c": 13.249}, "sites": [["Ba", "4c", 0.1933, 0.25, 0.038], ["Si", "8d", 0.1892, 0.0391, 0.3019], ["O", "4c", 0.1532, 0.25, 0.2696], ["O", "8d", 0.1041, 0.0425, 0.7187], ["O", "8d", 0.2186, 0.5205, 0.9154]], "relaxed_in": "r²SCAN", "starting_structure": "a calculated one from the Alexandria database"}, "ground_state": {"method": "r²SCAN", "program": "dft", "energy_above_hull_meV_per_atom": 94, "magnetic_order": "none"}, "notes_on_the_results": {"notes": ["The holes are so heavy that they may hop rather than move in bands, which the calculation assumes.", "The bands have a gap of 5.53 eV, against a gap of 5.53 eV without spin–orbit coupling.", "The sums count the calculated bands' states within 1.2 eV of the band edges, with BoltzTraP2's limit on the Fermi function's argument (fd._FD_XMAX) set to 60. For the second set, our script finds the mean squared velocity at each energy in bins of 0.005 meV, on up to eight randomly shifted k-meshes.", "BoltzTraP2 interpolated the bands from 333 k-points that symmetry leaves distinct, and misses further points near the edges by about 2 meV. The crystal's lattice planes lie up to 13.2 Å apart, so each k-point near a band edge was put on a line of 16 across the zone, at right angles to those planes. As a check, the sums were repeated with lines of half as many, and with a Fourier series that is smoother from one line to the next, each time with other random shifts. That changes the given tables of Seebeck coefficients and conductivities by 5% or less, with a coefficient's size taken as at least 86 μV/K and at most 500. Any that it changes by over 5%, or doesn't give, is null, as is an axis's coefficient wherever its conductivity is. So is any mass or power factor that rests on one, or itself changes by over 10%, or whose best doping isn't settled.", "The remaining notes are on the crystal's structure and ground state.", "The crystal lies 94 meV per atom above another structure of this formula, a measured one (COD 9000082) in space group Pnma too but with its atoms arranged differently."]}, "run_times": {"this_property": ["r²SCAN+SOC single point with band energies, 3 runs (32 atoms, 24 k-points): from 26 s (bands at 24 k-points) to 63 s (bands at 33 k-points) on 16 vCPUs, summing to 2.2 min.", "r²SCAN+SOC single point with band energies, 2 runs (32 atoms, 24 k-points): 2.6 min (bands at 126 k-points) and 3.2 min (bands at 127 k-points) on 16 vCPUs (Intel Xeon).", "BoltzTraP2, band interpolation and Boltzmann transport, 3 runs (32 atoms, 22 bands): from 21 s (180 irreducible k-points) to 29 s (333 irreducible k-points) on 4 vCPUs (AMD EPYC), summing to 74 s.", "Together these used 2.3 vCPU-hours."]}}